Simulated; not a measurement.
{"formula": "Cr2Rh6Pd", "space_group": "C2/m", "property": "orbital make-up of the electronic states", "method": {"name": "r²SCAN, with Löwdin's projections of the states", "program": "our DFT code", "known_error": "In our tests on 61 crystals, our DFT code and VASP agreed within 0.05 eV on a centre and 1 point on a share nine times in ten, but another choice of orbitals often changes a share by 10 to 60% of itself, and typically moves a centre by 0.1 eV, or by 0.3 for an early metal's d and 0.7 for a metal's p."}, "notes": ["Our DFT code projects the states on free atoms' orbitals, made orthogonal by Löwdin's method, and our own script averages over energy, so counts and shares are approximate.", "A shell's centre is the mean energy of the middle 80% of its filled states, over all its element's atoms, and its marks are the means around their 10% and 90% points. Its count includes its share of the bonds, so a formally empty shell has one too.", "Energies are from the Fermi level, and states are counted down to −12 eV, or −17 for Cr 3d. A shell may have gaps between its marks, so its centre is a mean and needn't be a level. Weight in a distant band can pull a mark far out, and the centre too.", "Densities of states are of both spins, and are converged to about 5%, except beside narrow peaks and in dips. Those at the Fermi level are averaged over about 0.1 eV, so beside a steep edge they take in its tail.", "The rest of the states lies in shells that aren't named, such as most elements' outer s, or in no orbital, as between the atoms. Most metals' empty p shells aren't projected on, so their neighbours' counts and shares take in part of that weight.", "The remaining notes are on the crystal's structure and ground state.", "r²SCAN puts the magnetic metals Cr, Fe and Co too low in energy beside many of their compounds, so one that has been made can seem unstable, most of all where that element is among its competing phases.", "r²SCAN can give a metal moments that are too large, or that the real one lacks, and can choose the wrong order."], "structure": {"cell": {"a": 8.506, "b": 3.814, "c": 8.091, "beta": 108.23}, "sites": [["Cr", "4i", 0.3306, 0, 0.7761], ["Rh", "4i", 0, 0, 0.6635], ["Rh", "4i", 0.3308, 0, 0.4419], ["Rh", "4i", 0.3329, 0, 0.1133], ["Pd", "2a", 0, 0, 0]], "relaxed_in": "r²SCAN", "starting_structure": "a calculated one from the Alexandria database"}, "values": {"filled_shells": {"Cr 3d": {"electrons_per_atom": 4.8, "centre_eV": -2.3, "lower_mark_eV": -4.8, "upper_mark_eV": -0.5}, "Rh 4d": {"electrons_per_atom": 8.2, "centre_eV": -2.95, "lower_mark_eV": -5.2, "upper_mark_eV": -0.7}, "Pd 4d": {"electrons_per_atom": 9.2, "centre_eV": -3.55, "lower_mark_eV": -5.3, "upper_mark_eV": -1.1}}, "states_at_the_fermi_level_per_eV_per_atom": 0.92, "mean_states_per_eV_per_atom_in_ranges_from_the_fermi_level": {"−1.5 to 0 eV": 1.27, "−0.3 to 0 eV": 1.07, "0 to 0.3 eV": 0.96, "0 to 1.5 eV": 0.92}, "shares_at_the_fermi_level_percent": {"Rh 4d": 65, "Cr 3d": 19, "Pd 4d": 7, "the rest": 8}, "states_at_the_fermi_level_per_eV_per_atom_of_its_element": {"Cr 3d": 0.81, "Rh 4d": 0.9, "Pd 4d": 0.62}}, "ground_state": {"method": "r²SCAN", "program": "our DFT code", "energy_above_hull_meV_per_atom": 69, "magnetic_order": "ferrimagnetic"}, "notes_on_the_results": {"notes": ["Within 1.5 eV of the Fermi level the density of states, per eV and atom and averaged over about 0.1 eV, is highest (1.52) at −1.20 eV. Within 1.5 eV of the Fermi level it is lowest (0.40) at the upper end of that range."]}, "run_times": {"this_property": ["Our DFT code, r²SCAN single point with density of states (9 atoms, 500 k-points, 3,249-point k-mesh for the density of states, spin-polarised): 3.6 min on 16 vCPUs (Intel Xeon)."]}}